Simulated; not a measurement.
{"subject": "A step of wet etching: the Zn–S bond of Zn(OH)(H₂O)₂–SH, attacked in water by HF, with 3 further water molecules", "context": "The cluster is a free molecule that stands for one site of ZnS, with no lattice to hold it. A metal starts with at most four neighbours here, fewer than it has in many solids, and so may react far more easily than its film. Its levels include its uptake of water, which is taken to be fast, so they aren't like for like with a nonmetal's. It can take up only the case's own few waters, which it shares with any second metal, so it may still have too few. The etchant is met in dilute HF. Clusters and etchants are crossed systematically, so this needn't be a workable etch, and one step's rate isn't a film's etch rate.", "cluster_smiles": "[OH][Zn:1](<-[OH2])(<-[OH2])[SH:2]", "etchant_smiles": "[FH:3]", "numbered_atoms": "1 is the centre, 2 leaves it, and 3 or an atom like it attacks. Protons on N, O, S and halogens are free to move, so the names are of the starting forms.", "total_charge": 0, "method": {"search": "A learned potential (OrbMol-v2), with a correction for the solvent that we fitted to DFT, searched at random for the complexes, intermediates and saddles, with protons passing directly or by way of the other molecules. It kept only paths on which the named etchant breaks the named bond, though a water may bind the centre too, and which leave the cluster's other bonds whole. So an attack by another of the molecules, on another bond or on a capping group may be faster. Most of that search ran on a quicker network that we taught to copy the potential, which then refined the lowest. A second search tried more of the waters on each metal, and other ways of sharing them and their protons, at the minima and saddles of the likelier paths, and a third did so again at those that then seemed to decide the barrier. DFT converged those that seemed clearly lower, and ωB97M-V chose among them. B3LYP-D4 binds each of a metal's ligands about 10 kJ/mol more weakly than ωB97M-V. That, and its liking for H₃O⁺, were then allowed for in choosing those forms, the paths and the side wells. All structures are closed shells, so no path by way of radicals, or of the solid's own electrons and holes, was searched.", "structures_and_vibrations": "B3LYP-D4 in PySCF, in a C-PCM continuum of water with SMD's radii (but at least 2 Å for metals), then converged the lowest candidates, followed each saddle downhill to both its ends by relaxations in short steps, and gave the vibrations, by differences of its forces. Its basis is def2-SVP on H to F, and def2-TZVP on heavier atoms without the main groups' f functions, with diffuse functions on N, chalcogens and halogens. Every structure, vibration and energy here is from DFT or beyond. ", "energies": "Final energies are single points by PySCF, in the def2-TZVPD basis with density fitting, in SMD's continuum of water at 25 °C, with SMD18's radii for Br and I and at least 2 Å for each metal. Elements past Kr have def2's scalar-relativistic core potentials, and there is no other relativity, no spin–orbit coupling and no counterpoise correction. The second continuum is C-PCM, with 1.2 times the van der Waals radii (1.32 Å for H, and at least 2.4 Å for metals) and no surface tensions. The values in a vacuum are on the same structures. There most ions with two or more negative charges don't bind their last electrons, which only the basis holds in. CCSD(T) is a composite estimate of its basis limit in a vacuum, with ωB97M-V's solvation energy added: Hartree–Fock in quadruple zeta, MP2's correlation extrapolated from triple and quadruple zeta (both by PySCF), and Psi4's DLPNO-CCSD(T) less its local MP2 in triple zeta, with its normal cut-offs, but for a tight one on pairs and looser ones on triples. The bases are jun-cc-pV(n+d)Z for H, B to F and Al to Cl, cc-pwCVnZ for the d block, and aug-cc-pwCVnZ less its highest diffuse shell for the heavier p block, with core potentials from Cu on. The d block's outer cores and the heavier p block's d shells are correlated, and other cores are frozen. On 14 small reactions of ours, the local approximation was 0.014 eV (0.6% of their mean size) from canonical CCSD(T) on average, and at most 0.04 eV (3%), and bound every complex a little too weakly.", "charges_and_bond_orders": "Charges, Wiberg's bond orders (both in intrinsic atomic orbitals) and frontier levels are ωB97M-V's in SMD. Atoms are numbered by their lines in that point's own structure, and angles are in degrees.", "free_energies": "A free energy adds to each method's energy the zero-point and thermal terms of a rigid rotor and harmonic oscillator, with Grimme's free-rotor entropy for soft modes, at 1 mol/L. Each state is the lowest arrangement that was found for it, with no symmetry number or entropy of conformers, so values are for one bond. Changes of conformer and of hydrogen bonds, the moves of protons away from an intermediate's centre or within the reactants' and products' complexes, and a metal's uptake of water are all taken to be fast.", "barriers_and_rates": "The barrier is the largest rise in free energy along the path, from the separate reactants, their complex, or any intermediate that is reached before that rise's top. B3LYP-D4, with estimated thermal terms, judges which minima off the path are so reached. But where such a minimum seemed deep enough to raise the barrier, and its way in lay within about 30 kJ/mol of that top, ωB97M-V at 25 °C settles it for all methods. Every method's barrier is along the path that is lowest by ωB97M-V, which needn't be its own lowest. Rates are Eyring's, with no tunnelling or recrossing. The continuum is that of pure water at 25 °C at every temperature, which is a rough stand-in for a hot or concentrated bath, and its own entropy is counted in the energy. Bringing molecules together costs a gas's entropy here, so a barrier from the separate reactants probably grows too fast with temperature, by roughly 15 kJ/mol in 100 K, and these rates give no reliable activation energy."}, "known_errors": "These calculations missed their check against measurements, in every method. On 31 measured rates of molecules in water, ωB97M-V's barriers are 13 kJ/mol (17%) off on average, which is over a hundredfold in rate. It orders 49 of 53 clearly different pairs of molecules' rates rightly, but its differences are about as far off as the measured ones are large. Against 19 etch rates of Si, Ge and their compounds, each taken as one site's barrier, it's 27 kJ/mol (30%) off, and orders only 16 of 21 clear pairs rightly, so it doesn't predict selectivities. Its 22 activation energies are 30 kJ/mol (51%) too low on average. No molecule tested an oxidation, fluoride's attack on Si, or any bond of Si or Ge but Si–O, and nothing tested HfO₂, ZrO₂, a low-k film or any III–V compound but AlN. For metals, ωB97M-V's barriers are 15 kJ/mol (29%) too low on average for eight exchanges on dissolved Al and Ga. Against nine etch rates of metals' oxides they are 44 (54%) too low, and order only 8 of 14 clear pairs rightly. In our own tests, three new searches in place of the one, with an earlier and less thorough way of following them up, moved 102 barriers by 4 kJ/mol (6%) on average, 13 of them by over 10, and by at most 26. Converging and vibrating the structures again in a triple-zeta basis on every atom moved 21 smaller cases' barriers by 1.2 kJ/mol (1.4%) on average, and by at most 4. The forces leave out the grid's response. Adding it, on a finer grid, moved 34 structures' free energies by 0.3 kJ/mol on average (0.4% of a typical barrier), and by at most 3.", "separate_reactants": {"about": "The zero of every level is the cluster alone at 1 mol/L, and the etchant together with its waters at 1 mol/L, each in the continuum. Its metal has taken up no more water there, so the other levels include any that it then binds.", "cluster": {"centre": "Zn2", "centre's_charge": 1.46, "centre's_neighbours": [{"atoms": "Zn2–S5", "group": "SH, which leaves", "length_ang": 2.273, "bond_order": 0.38, "charge": -0.83, "hydrogen_bonds_accepted": 0}, {"atoms": "Zn2–O1", "group": "OH", "length_ang": 1.907, "bond_order": 0.23, "charge": -1.22, "hydrogen_bonds_accepted": 0, "angle_from_the_leaving_atom": 132}, {"atoms": "Zn2–O3", "group": "OH₂", "length_ang": 2.135, "bond_order": 0.09, "charge": -0.81, "hydrogen_bonds_accepted": 0, "angle_from_the_leaving_atom": 114}, {"atoms": "Zn2–O4", "group": "OH₂", "length_ang": 2.138, "bond_order": 0.09, "charge": -0.81, "hydrogen_bonds_accepted": 0, "angle_from_the_leaving_atom": 108}], "highest_filled_eV": -8.79, "lowest_empty_eV": 0.65}, "etchant_with_its_waters": {"molecules": "HF + 3 H₂O", "highest_filled_eV": -11.694}}, "mechanism": "binding first: the metal takes a new group, beside its waters or in place of one, and the bond breaks afterwards", "lowest_path_found": [{"point": "the reactants' complex", "molecules": "ZnH₇SO₃⁺ + F⁻ + 3 H₂O", "free_energy_at_25_C_kJ_per_mol": {"ωB97M-V": -34.2, "PBE0-D3(BJ)": -41.5, "r²SCAN-D4": -42.8, "LC-ωPBE-D3(BJ)": -35.1, "ωB97M-V in C-PCM": -41.7}, "energy_without_thermal_terms_by_ωB97M-V_kJ_per_mol": -109.5, "centre": "Zn2", "centre's_charge": 1.47, "centre's_neighbours": [{"atoms": "Zn2–S5", "group": "SH, which leaves", "length_ang": 2.265, "bond_order": 0.4, "charge": -0.83, "hydrogen_bonds_accepted": 0}, {"atoms": "Zn2–O1", "group": "OH₂", "length_ang": 2.063, "bond_order": 0.12, "charge": -0.84, "hydrogen_bonds_accepted": 0, "angle_from_the_leaving_atom": 117}, {"atoms": "Zn2–O3", "group": "OH₂", "length_ang": 2.03, "bond_order": 0.14, "charge": -0.87, "hydrogen_bonds_accepted": 0, "angle_from_the_leaving_atom": 118}, {"atoms": "Zn2–O4", "group": "OH₂", "length_ang": 2.044, "bond_order": 0.12, "charge": -0.86, "hydrogen_bonds_accepted": 0, "angle_from_the_leaving_atom": 118}]}, {"point": "saddle 1", "what": "Between the two ends of its descents, Zn2–F6 forms.", "unstable_mode_per_cm": "94i", "that_mode_mostly_changes": ["Zn2–F6"], "free_energy_at_25_C_kJ_per_mol": {"ωB97M-V": -13.0, "PBE0-D3(BJ)": -4.0, "r²SCAN-D4": -16.3, "LC-ωPBE-D3(BJ)": -2.2, "ωB97M-V in C-PCM": -23.5}, "energy_without_thermal_terms_by_ωB97M-V_kJ_per_mol": -81.8, "centre": "Zn2", "centre's_charge": 1.49, "centre's_neighbours": [{"atoms": "Zn2–S5", "group": "SH, which leaves", "length_ang": 2.335, "bond_order": 0.32, "charge": -0.86, "hydrogen_bonds_accepted": 0}, {"atoms": "Zn2–O1", "group": "OH₂", "length_ang": 2.221, "bond_order": 0.08, "charge": -0.81, "hydrogen_bonds_accepted": 0, "angle_from_the_leaving_atom": 101}, {"atoms": "Zn2–O3", "group": "OH₂", "length_ang": 2.157, "bond_order": 0.1, "charge": -0.83, "hydrogen_bonds_accepted": 0, "angle_from_the_leaving_atom": 102}, {"atoms": "Zn2–F6", "group": "F", "length_ang": 2.336, "bond_order": 0.06, "charge": -0.72, "hydrogen_bonds_accepted": 2, "angle_from_the_leaving_atom": 168}, {"atoms": "Zn2–O8", "group": "OH₂", "length_ang": 2.216, "bond_order": 0.09, "charge": -0.81, "hydrogen_bonds_accepted": 0, "angle_from_the_leaving_atom": 101}, {"atoms": "Zn2–O9", "group": "OH₂", "length_ang": 2.155, "bond_order": 0.1, "charge": -0.83, "hydrogen_bonds_accepted": 0, "angle_from_the_leaving_atom": 103}]}, {"point": "intermediate 1", "what": "an intermediate with the bond whole, and a new group other than water on the metal", "molecules": "ZnH₅SO₂F + 4 H₂O", "free_energy_at_25_C_kJ_per_mol": {"ωB97M-V": -40.6, "PBE0-D3(BJ)": -43.4, "r²SCAN-D4": -45.5, "LC-ωPBE-D3(BJ)": -37.4, "ωB97M-V in C-PCM": -49.3}, "energy_without_thermal_terms_by_ωB97M-V_kJ_per_mol": -110.2, "centre": "Zn2", "centre's_charge": 1.48, "centre's_neighbours": [{"atoms": "Zn2–S5", "group": "SH, which leaves", "length_ang": 2.261, "bond_order": 0.4, "charge": -0.82, "hydrogen_bonds_accepted": 0}, {"atoms": "Zn2–O1", "group": "OH₂", "length_ang": 2.082, "bond_order": 0.12, "charge": -0.83, "hydrogen_bonds_accepted": 0, "angle_from_the_leaving_atom": 120}, {"atoms": "Zn2–O4", "group": "OH₂", "length_ang": 2.054, "bond_order": 0.13, "charge": -0.86, "hydrogen_bonds_accepted": 0, "angle_from_the_leaving_atom": 121}, {"atoms": "Zn2–F6", "group": "F", "length_ang": 1.962, "bond_order": 0.13, "charge": -0.76, "hydrogen_bonds_accepted": 2, "angle_from_the_leaving_atom": 116}]}, {"point": "saddle 2", "what": "Between the two ends of its descents, Zn2–S5 breaks.", "unstable_mode_per_cm": "72i", "that_mode_mostly_changes": ["Zn2–S5"], "free_energy_at_25_C_kJ_per_mol": {"ωB97M-V": 25.7, "PBE0-D3(BJ)": 29.4, "r²SCAN-D4": 19.6, "LC-ωPBE-D3(BJ)": 37.1, "ωB97M-V in C-PCM": 16.2}, "energy_without_thermal_terms_by_ωB97M-V_kJ_per_mol": -48.3, "centre": "Zn2", "centre's_charge": 1.56, "centre's_neighbours": [{"atoms": "Zn2–S5", "group": "SH, which leaves", "length_ang": 3.2, "bond_order": 0.05, "charge": -0.82, "hydrogen_bonds_accepted": 2}, {"atoms": "Zn2–O1", "group": "OH₂", "length_ang": 2.135, "bond_order": 0.12, "charge": -0.82, "hydrogen_bonds_accepted": 0, "angle_from_the_leaving_atom": 86}, {"atoms": "Zn2–O3", "group": "OH₂", "length_ang": 2.104, "bond_order": 0.13, "charge": -0.82, "hydrogen_bonds_accepted": 0, "angle_from_the_leaving_atom": 68}, {"atoms": "Zn2–O4", "group": "OH₂", "length_ang": 2.133, "bond_order": 0.12, "charge": -0.82, "hydrogen_bonds_accepted": 0, "angle_from_the_leaving_atom": 88}, {"atoms": "Zn2–F6", "group": "F", "length_ang": 1.967, "bond_order": 0.14, "charge": -0.77, "hydrogen_bonds_accepted": 2, "angle_from_the_leaving_atom": 178}, {"atoms": "Zn2–O9", "group": "OH₂", "length_ang": 2.097, "bond_order": 0.13, "charge": -0.82, "hydrogen_bonds_accepted": 0, "angle_from_the_leaving_atom": 68}]}, {"point": "the products' complex", "molecules": "ZnH₁₀O₅F⁺ + HS⁻ + H₂O", "free_energy_at_25_C_kJ_per_mol": {"ωB97M-V": 7.6, "PBE0-D3(BJ)": 16.5, "r²SCAN-D4": 2.9, "LC-ωPBE-D3(BJ)": 20.1, "ωB97M-V in C-PCM": -4.3}, "energy_without_thermal_terms_by_ωB97M-V_kJ_per_mol": -54.6, "centre": "Zn2", "centre's_charge": 1.57, "centre's_neighbours": [{"atoms": "Zn2–S5", "group": "SH, which leaves", "length_ang": 4.18, "bond_order": 0, "charge": -0.81, "hydrogen_bonds_accepted": 2}, {"atoms": "Zn2–O1", "group": "OH₂", "length_ang": 2.124, "bond_order": 0.11, "charge": -0.83, "hydrogen_bonds_accepted": 0}, {"atoms": "Zn2–O3", "group": "OH₂", "length_ang": 2.186, "bond_order": 0.1, "charge": -0.8, "hydrogen_bonds_accepted": 0}, {"atoms": "Zn2–F6", "group": "F", "length_ang": 1.983, "bond_order": 0.14, "charge": -0.81, "hydrogen_bonds_accepted": 1}, {"atoms": "Zn2–O7", "group": "OH₂", "length_ang": 2.187, "bond_order": 0.1, "charge": -0.8, "hydrogen_bonds_accepted": 0}, {"atoms": "Zn2–O8", "group": "OH₂", "length_ang": 2.15, "bond_order": 0.11, "charge": -0.82, "hydrogen_bonds_accepted": 0}, {"atoms": "Zn2–O9", "group": "OH₂", "length_ang": 2.133, "bond_order": 0.12, "charge": -0.83, "hydrogen_bonds_accepted": 0}]}], "barrier": {"at_25_C_kJ_per_mol": {"ωB97M-V": 66.3, "PBE0-D3(BJ)": 72.8, "r²SCAN-D4": 65.1, "LC-ωPBE-D3(BJ)": 74.4, "ωB97M-V in C-PCM": 65.5}, "range_over_the_methods_kJ_per_mol": 9.3, "that_range_as_percent_of_ωB97M-V's_barrier": 14, "by_ωB97M-V_it_runs": "from intermediate 1 to saddle 2", "its_parts_by_ωB97M-V_kJ_per_mol": {"energy_in_a_vacuum": 72.5, "the_continuum": -10.7, "zero_point_energy": -0.3, "thermal_enthalpy": -3.4, "minus_T_times_entropy": 8.2}, "the_same_rise_by_the_structures'_B3LYP-D4_kJ_per_mol": 78.1}, "rates": [{"celsius": 25, "barrier_by_ωB97M-V_kJ_per_mol": 66.3, "log10_of_the_rate_per_second_with_1_mol_per_L_of_etchant": {"ωB97M-V": 1.2, "PBE0-D3(BJ)": 0.0, "r²SCAN-D4": 1.4, "LC-ωPBE-D3(BJ)": -0.2, "ωB97M-V in C-PCM": 1.3}}, {"celsius": 80, "barrier_by_ωB97M-V_kJ_per_mol": 67.2, "log10_of_the_rate_per_second_with_1_mol_per_L_of_etchant": {"ωB97M-V": 2.9, "PBE0-D3(BJ)": 2.0, "r²SCAN-D4": 3.1, "LC-ωPBE-D3(BJ)": 1.7, "ωB97M-V in C-PCM": 3.0}}], "net_reaction": {"about": "That bond's reaction with the neutral reagent, between separate molecules in the continuum with no explicit water, each at 1 mol/L but for water, which is pure. Against eight measured equilibria, ωB97M-V's net reactions are 28 kJ/mol (109%) too favourable for the four in which HF replaces a borate's OH, and 6 (47%) off on average for the rest. Against the NBS tables (Wagman et al., J. Phys. Chem. Ref. Data 11, Suppl. 2, 1982), ωB97M-V in SMD hydrates a lone HF 14 kJ/mol (43%) too weakly, and a water 4 kJ/mol (16%) too strongly, which by itself makes the side with HF too high.", "smiles": "F + [OH][Zn](<-[OH2])(<-[OH2])[SH] >> S + [OH][Zn](<-[OH2])(<-[OH2])[F]", "free_energy_at_25_C_kJ_per_mol": {"ωB97M-V": -4.1, "PBE0-D3(BJ)": 2.8, "r²SCAN-D4": -3.8, "LC-ωPBE-D3(BJ)": -5.2, "CCSD(T)": -2.3, "ωB97M-V in C-PCM": -2.1}, "energy_without_thermal_terms_by_ωB97M-V_kJ_per_mol": 7.5}, "other_saddles_or_held_points": {"about": "These are the structures' own B3LYP-D4 energies, with no thermal terms, above the reactants' complex. None is on the paths above.", "list": [{"between": ["intermediate 1", "an intermediate with the bond whole, and a new group other than water on the metal"], "is_a_saddle": true, "energy_kJ_per_mol": 90.7, "changing_bonds_ang": ["O–H 1.56", "S–H 1.57", "O–H 1.32", "O–H 1.03"]}, {"between": ["the products' complex", "an intermediate with the bond whole, and a new group other than water on the metal"], "is_a_saddle": true, "energy_kJ_per_mol": 95.9, "changing_bonds_ang": ["Zn–O 2.77", "Zn–S 2.48"]}]}, "starts_in_the_search": 9553, "series": ["Zn(OH)(H₂O)₂ bound to a chalcogen, in which what changes is the group that leaves", "Zn(OH)(H₂O)₂–SH with each etchant"], "structures_ang": {"the separate cluster": ["O 1.222 1.195 1.432", "Zn 0.555 -0.050 0.150", "O -1.248 -0.610 1.148", "O -0.659 1.051 -1.223", "S 1.553 -1.743 -0.993", "H 2.184 1.270 1.370", "H -1.761 -1.293 0.685", "H -1.098 -0.965 2.040", "H -1.018 1.875 -0.853", "H -0.192 1.317 -2.032", "H 0.461 -2.047 -1.723"], "the reactants' complex": ["O 0.490 1.531 -1.521", "Zn 1.734 0.405 -0.322", "O 0.774 -1.383 -0.255", "O 1.133 1.355 1.385", "S 3.945 0.422 -0.814", "F -1.278 0.847 1.865", "O -1.954 1.029 -0.601", "O -0.598 -1.656 2.024", "O -1.352 -1.307 -1.906", "H 0.536 1.303 -2.463", "H 0.335 -1.536 0.630", "H 0.023 -1.423 -0.911", "H 0.159 1.177 1.626", "H 1.658 1.131 2.169", "H 4.034 -0.915 -0.960", "H -1.773 0.979 0.387", "H -0.468 1.417 -1.252", "H -2.691 1.646 -0.723", "H -0.065 -1.775 2.824", "H -0.911 -0.710 2.050", "H -1.746 -0.513 -1.475", "H -1.987 -2.024 -1.758"], "saddle 1": ["O 0.277 0.922 -2.299", "Zn -0.834 -0.197 -0.735", "O 0.610 -1.797 -0.845", "O 0.387 0.636 2.765", "S -2.615 -1.057 -1.976", "F 0.873 1.054 0.253", "O 2.872 -0.581 -0.014", "O -1.612 1.817 -0.239", "O -1.274 -0.872 1.264", "H 0.772 0.335 -2.892", "H 0.696 -2.130 -1.752", "H 1.519 -1.497 -0.579", "H -0.015 1.417 3.175", "H 0.663 0.926 1.854", "H -2.568 -2.291 -1.436", "H 3.185 -0.874 0.855", "H 2.208 0.136 0.172", "H -0.796 2.111 0.210", "H -2.293 1.788 0.452", "H -2.213 -0.758 1.478", "H -0.775 -0.354 1.949", "H 0.933 1.267 -1.662"], "intermediate 1": ["O 1.653 1.327 1.674", "Zn -0.362 0.953 1.311", "O -2.416 0.094 -1.752", "O -0.004 -1.064 1.165", "S -1.941 1.751 2.719", "F -0.517 1.507 -0.565", "O 1.462 0.576 -2.071", "O -1.884 -2.179 -0.356", "O 2.507 -0.663 0.082", "H 1.949 2.214 1.414", "H -1.753 0.686 -1.316", "H -3.280 0.483 -1.546", "H 0.880 -1.200 0.755", "H -0.671 -1.536 0.587", "H 2.180 0.683 1.131", "H -1.486 1.078 3.796", "H 0.697 0.939 -1.558", "H 1.068 -0.001 -2.742", "H -1.553 -2.847 -0.975", "H -2.138 -1.402 -0.919", "H 2.248 -0.295 -0.805", "H 3.362 -1.104 -0.029"], "saddle 2": ["O 0.682 -0.982 1.867", "Zn -0.173 0.016 0.184", "O -1.422 -1.642 -0.162", "O -1.208 1.034 -1.380", "S -2.877 0.149 1.890", "F 1.517 -0.021 -0.823", "O 3.089 -1.451 0.734", "O 0.815 0.949 -3.169", "O -0.280 1.743 1.368", "H 1.607 -1.254 1.629", "H -1.066 -2.479 0.180", "H -2.115 -1.347 0.499", "H -2.000 0.559 -1.678", "H -0.607 1.089 -2.169", "H -3.605 0.791 0.954", "H 3.827 -0.929 1.085", "H 0.217 -1.799 2.107", "H 2.672 -0.883 0.040", "H 1.244 1.796 -3.363", "H 1.272 0.599 -2.365", "H -0.407 2.548 0.839", "H -1.184 1.517 1.735"], "the products' complex": ["O 0.896 0.697 -1.696", "Zn 0.028 -0.179 0.034", "O 1.980 -0.008 1.001", "O -2.880 -2.099 0.815", "S 1.373 3.667 -0.902", "F -0.712 -0.999 1.681", "O 0.728 -2.102 -0.737", "O -1.790 -0.491 -1.070", "O -0.583 1.779 0.620", "H 1.142 1.660 -1.531", "H 2.399 0.860 0.884", "H 1.917 -0.130 1.962", "H -2.091 -1.719 1.295", "H -3.659 -1.741 1.268", "H 2.429 3.408 -0.103", "H 0.084 -2.815 -0.594", "H 1.718 0.259 -1.969", "H 1.538 -2.402 -0.294", "H -1.646 -0.920 -1.928", "H -2.350 -1.116 -0.540", "H 0.020 2.481 0.223", "H -0.540 1.909 1.580"]}, "run_times": ["search by a learned potential (OrbMol-v2) plus a model of solvation, 6 runs (11 to 22 atoms): 79 to 1,359 s each on 16 vCPUs (AMD EPYC, Intel Xeon).", "convergence of saddles, with the descents to their ends, by B3LYP-D4 in C-PCM water, in PySCF, 6 runs (22 atoms): 399 to 667 s each on 8 vCPUs (AMD EPYC, Intel Xeon).", "relaxation of the lowest candidates by B3LYP-D4 in C-PCM water, in PySCF, 4 runs (22 atoms): 291 to 352 s each on 8 vCPUs (AMD EPYC, Intel Xeon).", "vibrations by B3LYP-D4 in C-PCM water, in PySCF, 7 runs (22 atoms): 547 to 771 s each on 16 vCPUs (AMD EPYC, Intel Xeon).", "def2-TZVPD single points in PySCF, in four functionals in SMD water, and in ωB97M-V also in C-PCM and a vacuum, 16 runs (2 to 22 atoms): 11 to 994 s each on 4 vCPUs (AMD EPYC, Intel Xeon).", "relaxation of the lowest candidates by B3LYP-D4 in C-PCM water, in PySCF, 9 runs (2 to 11 atoms): 12 to 272 s each on 4 vCPUs (AMD EPYC, Intel Xeon).", "vibrations by B3LYP-D4 in C-PCM water, in PySCF, 6 runs (2 to 11 atoms): 7 to 233 s each on 4 vCPUs (AMD EPYC, Intel Xeon).", "search by a learned potential (OrbMol-v2) plus a model of solvation, 3 runs (2 to 10 atoms): 11 to 288 s each on 4 vCPUs (AMD EPYC)."]}